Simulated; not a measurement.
{"formula": "LaRh2GeP", "space_group": "P4/nmm", "property": "optical response and colour of a metal", "method": {"name": "r²SCAN", "program": "dft", "known_error": "In our tests on 21 metals, its reflectance near 633 nm missed the measured one by 4 percentage points in the median, but by 19 to 28 in copper, TiN and AuAl₂, and in an earlier test by 38 in VN."}, "notes": ["The spectrum is that of independent particles, without local fields or spin–orbit coupling. The free electrons' damping isn't calculated, but taken as 0.1 eV. The transitions between bands are smeared by 0.1 eV, and their lifetimes, which would smooth peaks and dips, are left out.", "A reflectance is a flat surface's at normal incidence, and the colour is that of its mirror reflection in daylight. They and ε are means over polarisations. The film is free-standing and has that mean ε, and the sunlight is AM1.5G. The sphere is far smaller than the wavelength, and a value for a range is a mean over photon energy.", "r²SCAN misplaces the f levels of La, so the transitions from or to them are unreliable.", "The lowest plasmon is taken as the first energy at which ε₁ rises through zero with an ε₂ under 2, or under 5 if that zero is sharp. The strongest peak of energy loss can lie far higher. Over 8 eV ε₁ often grazes zero, so the plasmon can be many eV wide, and another zero could have counted. Its energy hasn't been tested against measurement."], "values": {"unscreened_plasma_energy_of_free_electrons_eV": 3.77, "least_unscreened_plasma_energy_over_polarisations_eV": 2.44, "polarisation_of_plasmon_and_onset": "across c", "lowest_plasmon_eV": 16.19, "interband_onset_eV": null, "reflectance_percent": {"450 nm": 43, "550 nm": 42, "633 nm": 48, "650 nm": 50}, "permittivity_at_633_nm": {"ε1": -0.91, "ε2": 12}, "interband_ε2": {"0.5 eV": 55, "0.75 eV": 37, "1 eV": 38, "1.25 eV": 29, "1.5 eV": 18, "2 eV": 12, "3 eV": 11, "5 eV": 8.9}, "plasmonic_quality_−ε1/ε2_at_633_nm": 0.07, "colour_CIELAB": {"L*": 71, "a*": 5, "b*": 0, "C*": 5}, "sunlight_absorbed_by_an_opaque_piece_percent": 45, "daylight_through_a_10_nm_film_percent": 37, "width_of_hyperbolic_range_eV": 0.0, "absorption_of_a_small_sphere_in_water_um2_per_um3": {"400 to 700 nm": 18, "700 to 1350 nm": 6.4}, "mean_interband_ε2_from_800_to_2500_nm": 34}, "structure": {"origin_choice": 2, "cell": {"a": 4.172, "c": 10.098}, "sites": [["La", "2c", 0.25, 0.25, 0.2497], ["Rh", "2a", 0.75, 0.25, 0], ["Rh", "2c", 0.25, 0.25, 0.6379], ["Ge", "2b", 0.75, 0.25, 0.5], ["P", "2c", 0.25, 0.25, 0.8693]], "relaxed_in": "r²SCAN", "starting_structure": "a calculated one, made by putting other elements into a structure from the Materials Project or the Crystallography Open Database and relaxing it with the learned potential PET-OMat"}, "ground_state": {"method": "r²SCAN", "program": "dft", "energy_above_hull_meV_per_atom": 22, "magnetic_order": "none"}, "notes_on_the_results": {"notes": ["The free electrons' plasma energy is 3.77 eV (4.3 across c and 2.4 along c). The plasmon is given for light polarised across c, where the crystal conducts best. That polarisation's ε₁ first rises through zero at 1.77 eV, but with an ε₂ of 15 that is too damped to count as a plasmon. The lowest zero that is sharp, or has little loss, is the plasmon at 16.19 eV.", "For light polarised across c, the ε₂ of the transitions between bands is already over 1 at 0.3 eV, the lowest energy that is looked at, so no onset is given. A clear window, in which it stays under 1 just above the plasmon, is looked for only where the plasmon lies under 5 eV.", "At 633 nm, by axis, ε is 0.61 + 14i across c and −3.9 + 10i along c. Depending on the polarisation, it reflects 46% across c and 52% along c, a contrast of 6 points.", "The absorption of a small sphere of it in water has no strong, clear peak between 0.5 and 5 eV, but rises to 45 μm² per μm³ by 5 eV. The sphere's plasmon needs ε₁ near −3.5 and a small ε₂.", "From 7.14 eV to 7.86 eV, ε₁ is negative for one polarisation and positive for another, and that is the widest of several such stretches. But to count as hyperbolic it has to be larger in size than ε₂ in both, and no such range is 0.05 eV wide. Within that stretch it comes nearest at 7.47 eV, where ε is 0.94 + 7.0i across c and −1.0 + 7.7i along c."]}, "run_times": {"this_property": ["r²SCAN single point with independent-particle optics (10 atoms, 384 k-points, 192-point k-mesh for the optics, 162 bands, k·p interpolation between the k-points): 1.9 min on 4 vCPUs (AMD EPYC)."]}}